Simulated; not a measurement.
{"compound": "Os(C11H17)(C7H5F6)", "formula": "C18H22F6Os", "g_per_mol": 542.6, "ligands_with_charges_guessed_from_their_bond_lengths": {"C11H17": "CCc1c(C)c(C)[c-](C)c1C, bound by 5 C in the start", "C7H5F6": "C=C(C=C([CH2-])C(F)(F)F)C(F)(F)F, bound by 5 C in the start"}, "crystal": "This packing is hypothetical. The start is the measured structure of Ru(C11H17)(C7H5F6) (at 150 K, Ernst et al., 2002, Zeitschrift f\\\"ur Kristallographie - New Crystal Structures 217 327; COD 8100669), with its Ru replaced by Os. A real crystal of the compound, if there is one, may pack or join in another way, which would probably make it less volatile. As it's used here, it's in P2_1 and is made of molecules, with 2 C18H22F6Os in a primitive cell.", "method": "Plane-wave PAW DFT in VASP 6.6.1, at 520 eV, without spin–orbit coupling. rev-vdW-DF2 relaxed the crystal, with its cell and in its starting symmetry unless a mode at Γ proved clearly unstable, and the free molecule. r²SCAN-D4, r²SCAN+rVV10 and, in all but the dearest crystals, PBE0-D4 are single points on those structures. The compound is taken to stay this crystal and to evaporate whole: melting, other crystal forms, the loss of a ligand and decomposition weren't calculated, so a value doesn't show that it can be sublimed. Each molecule is in a cube that keeps it over 9 Å from its images, with a dipole correction. The crystal's k-mesh is 2×2×2 for its energies, in a primitive cell of 8.6×8.7×13.4 Å. PBE0's exact exchange is cut off at 7 Å in both phases. No larger or smaller molecule was tried in the vapour. Its vibrations weren't calculated, so it has no vapour pressure, and the crystal's stability is untested.", "known_errors": ["In a check against measurements, rev-vdW-DF2 met our marks for enthalpies and temperatures, but missed our mark for changes between like compounds. They're mostly halides, carbonyls, cyclopentadienyls and β-diketonates, with no amide or alkoxide. Some vibrations, single points and gases' shapes were redone after its first scores.", "On 69 measured crystals the enthalpy's mean error was 13% in rev-vdW-DF2, 13% in r²SCAN-D4, 19% in r²SCAN+rVV10 and 11% in PBE0-D4, with biases of +8%, +3%, +17% and +3%. Part of that is the measurements', as two of one compound differ by 13% on average, in the 39 that have several. In rev-vdW-DF2 the change between 92 like pairs was off by 14 kJ/mol (81% of its mean size), with the right sign in 40 of the 53 changes of 10 kJ/mol or more.", "On 29, the kelvins at which a measured pressure is reached were off by 8%, 12%, 8% and 12%, in that order of methods, and the pressures by a mean 1.0, 1.6, 1.0 and 1.7 powers of ten. For the 16 metal-organics, hypothetical packings included, log10 of the calculated pressure over the measured one averaged +1.2, +1.9, +0.1 and +2.4, and 9 M(acac)3's entropies of sublimation were 12 to 20% too high, which r²SCAN+rVV10's high enthalpies offset.", "Hypothetical packings were off by 24% in 25 enthalpies and 15% in 6 temperatures, in rev-vdW-DF2. The worst temperature, ZrBr4's, was off by -44%.", "A second DFT program, our DFT code, repeated 44 early crystals' static energies on the same structures. It differed by a mean 1.5% in r²SCAN+rVV10, but was always lower in rev-vdW-DF2: by 4 to 7% for compounds with carbon, and by up to 18% for halides.", "In small crystals, 680 eV (six tested) or finer grids (five) moved the static energies by 0.6% at most. Another 3 Å on the least vacuum and the mesh's least repeat (eleven) moved them by up to 0.3%, or 2% in SbI3. A larger cell for the vibrations moved six crystals' entropies by up to 1.6%, and their lowest optical modes by up to 7%, but in 39 whose first cell had forces of over 0.04 eV/Å it moved the entropy by up to 6%, and in 17 of those a low mode by 10 to 58%. ", "For a random 30 early molecules of over 35 atoms, a longer search of the gas's shapes, from another seed, gained at most 0.6 kJ/mol (0.3% of the static energy). "], "spin": {"net_unpaired_electrons": "0", "about": "No other spin of the crystal's own molecule was calculated."}, "sublimation": [{"change": "Os(C11H17)(C7H5F6), crystal → Os(C11H17)(C7H5F6), gas", "static_energy_kJ_per_mol": {"rev-vdW-DF2": 111.8, "r²SCAN-D4": 99.8, "r²SCAN+rVV10": 124.0, "PBE0-D4": 88.5, "range": "35.5 kJ/mol, 33% of their mean size"}, "enthalpy_at_298_K_kJ_per_mol_guessed_as_2RT_less": {"rev-vdW-DF2": 106.9, "r²SCAN-D4": 94.9, "r²SCAN+rVV10": 119.0, "PBE0-D4": 83.5, "range": "35.5 kJ/mol, 35% of their mean size"}}], "parts_of_the_first_static_energy_kJ_per_mol": {"parting_the_rigid_molecules_in_rev-vdW-DF2": 119.8, "their_relaxing_in_the_gas_in_rev-vdW-DF2": -8.0, "the_D4_term_of_r²SCAN-D4": 69.3, "the_D4_term_of_PBE0-D4": 110.0}, "in_rev-vdW-DF2": {"mean_bonds_Å": {"relaxed_crystal": {"Os–C": 2.206}, "gas": {"Os–C": 2.204}}, "crystal": {"density_g_per_cm3": 2.079, "short_contacts_between_molecules_Å": {"C···H": 2.64, "H···H": 2.3, "C···C": 3.5}, "space_group": "P2_1", "hall_symbol": "P 2yb", "cell_Å_and_degrees": [8.592, 13.416, 8.656, 90.0, 119.699, 90.0], "fractional_sites": "Os 0.3806 0.5041 0.5002; F 0.9014 0.5706 0.2008; F 0.0309 0.5600 0.0373; F 0.9612 0.7064 0.0987; F 0.2026 0.5709 0.8014; F 0.4954 0.5606 0.9637; F 0.3640 0.7069 0.9022; C 0.8006 0.4961 0.5030; C 0.2716 0.3245 0.7141; C 0.0578 0.3241 0.2892; C 0.6834 0.3732 0.8430; C 0.3377 0.3730 0.1564; C 0.0282 0.6136 0.1704; C 0.3594 0.6140 0.8308; C 0.7275 0.3914 0.4984; C 0.3708 0.6177 0.3189; C 0.5522 0.6178 0.6807; C 0.2152 0.6323 0.5005; C 0.2099 0.6233 0.3330; C 0.3777 0.6235 0.6676; C 0.3470 0.3505 0.5964; C 0.2508 0.3504 0.4054; C 0.5323 0.3730 0.6553; C 0.3760 0.3728 0.3447; C 0.5527 0.3853 0.4994; H 0.9282 0.4917 0.5021; H 0.8245 0.5366 0.6235; H 0.7053 0.5400 0.3868; H 0.1296 0.3455 0.6543; H 0.3456 0.3616 0.8438; H 0.2816 0.2432 0.7394; H 0.9768 0.3446 0.3508; H 0.0005 0.3616 0.1597; H 0.0428 0.2429 0.2633; H 0.7373 0.2971 0.8835; H 0.6409 0.3996 0.9367; H 0.7933 0.4214 0.8572; H 0.3521 0.2971 0.1160; H 0.2009 0.3986 0.0635; H 0.4317 0.4219 0.1407; H 0.7102 0.3517 0.3790; H 0.8283 0.3481 0.6133; H 0.3490 0.5926 0.1893; H 0.4710 0.6768 0.3768; H 0.6602 0.5928 0.8101; H 0.5942 0.6768 0.6223; H 0.0882 0.6292 0.5009"}, "gas": {"Os(C11H17)(C7H5F6)": {"search": "The learned potential OrbMol-v2 relaxed 32 shaken starts, with any groups turned, and no other isomer tried. DFT relaxed the shape that it has in the crystal's start, and the potential's lowest. The second ended lower, by 4.4 kJ/mol. One ring was then turned halfway to its next atom and it was relaxed again, which gained under 0.3 kJ/mol, if anything.", "ligand_atoms_at_bonding_distance": "Os has 10 C", "dipole_D": 4.62, "structure_Å": "Os -0.053 0.027 -0.354; F 1.020 2.115 2.511; F 0.409 3.452 0.879; F 2.534 3.225 1.375; F 1.498 -2.263 2.109; F 1.156 -3.384 0.252; F 3.192 -2.801 0.823; C -3.527 -0.073 -3.410; C -1.822 -1.969 1.778; C -2.166 1.181 2.067; C -1.728 -2.679 -1.344; C -2.288 2.444 -0.875; C 1.354 2.534 1.249; C 1.889 -2.367 0.800; C -2.054 0.050 -2.994; C 1.188 1.614 -1.145; C 1.483 -1.090 -1.392; C 1.861 0.132 0.784; C 1.497 1.411 0.255; C 1.769 -1.080 0.027; C -1.835 -0.986 0.651; C -1.990 0.437 0.781; C -1.770 -1.305 -0.753; C -2.023 1.010 -0.541; C -1.884 -0.068 -1.508; H -3.640 0.015 -4.501; H -4.136 0.715 -2.941; H -3.944 -1.044 -3.102; H -1.343 -1.550 2.674; H -1.285 -2.888 1.509; H -2.855 -2.251 2.050; H -1.591 0.721 2.883; H -1.843 2.227 1.977; H -3.230 1.182 2.365; H -2.751 -3.074 -1.472; H -1.175 -3.382 -0.707; H -1.250 -2.674 -2.335; H -3.374 2.627 -0.949; H -1.885 3.122 -0.111; H -1.839 2.719 -1.841; H -1.455 -0.727 -3.495; H -1.645 1.015 -3.336; H 0.700 2.568 -1.369; H 1.920 1.326 -1.901; H 1.207 -2.070 -1.794; H 2.122 -0.521 -2.071; H 1.979 0.045 1.865"}}}, "run_times": ["r²SCAN single point on a molecule, to choose its spin, in VASP (47 atoms): 53 s on 16 vCPUs (AMD EPYC).", "rev-vdW-DF2 relaxation of a crystal and its cell in VASP (94 atoms): 1,858 s on 16 vCPUs (Intel Xeon).", "single points on a crystal, up to r²SCAN+rVV10, in VASP (94 atoms): 296 s on 16 vCPUs (Intel Xeon).", "single points on a crystal, up to PBE0, in VASP (94 atoms): 3,611 s on 16 vCPUs (AMD EPYC).", "rev-vdW-DF2 single point on a molecule in its crystal's shape, in VASP (47 atoms): 183 s on 16 vCPUs (AMD EPYC).", "a search of a molecule's shapes, with the learned potential OrbMol-v2 (47 atoms): 120 s on 8 vCPUs (Intel Xeon).", "rev-vdW-DF2 relaxation of a molecule in VASP, 3 runs (47 atoms): 1,116 to 1,299 s each on 16 vCPUs (AMD EPYC, Intel Xeon).", "single points on a molecule, up to r²SCAN+rVV10, in VASP (47 atoms): 619 s on 16 vCPUs (Intel Xeon).", "single points on a molecule, up to PBE0, in VASP (47 atoms): 513 s on 16 vCPUs (Intel Xeon)."]}